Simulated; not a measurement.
{"property": "charge levels of a point defect", "host": "4H-SiC", "formula": "SiC", "space_group": "P6_3mc", "defect": "As on a site of Si", "symbol": "As_Si", "method": "The defects' values and the gaps are calculated by DFT, and not measured. The main ones are the hybrid HSE06's, with r²SCAN's beside them where those were obtained. The program is the DFT code, a plane-wave PAW code, at 420 eV, with one mean-value k-point in each supercell. In every functional the cell is held at r²SCAN's lattice, and the host's sites and the distances between them are r²SCAN's. At each charge r²SCAN relaxed many starts in the small cell (sites, bonds made or broken, spins and random moves), and the best of those in the main cell. HSE06 then relaxed the best few at the charges that might be stable, with further starts where a carrier might settle on one atom. In the main cell the lowest states' energies add r²SCAN's change from that k-point to a 2×2×2 mesh. Charged cells have Kumagai and Oba's correction (Phys. Rev. B 89, 195205), by our own code, with the static permittivity. Band edges are the perfect crystal's in the same functional, a hybrid's from a coarse mesh plus r²SCAN's change to a fine one, and they aren't shifted to the measured gap. As a check of the size, r²SCAN's lowest structures were relaxed again in the large cell. There is no spin–orbit coupling, dispersion term or vibrational energy. Each run's spin is collinear and fixed. Open shells with no net spin were tried only on dangling bonds in a covalent crystal, or where some moments had turned over by themselves. Holes on separate anions were mostly tried only with parallel spins, so their net spin is undecided.", "known_error": "Against 60 measured levels of pairs, most of them in Si and none a deep one in an oxide, this method's HSE06 missed by 0.09 eV on average and by at most 0.42, so close levels or spins may be in the wrong order, and 14 of the 60 came out metastable or at or beyond a band's edge. Against 18 measured binding energies HSE06 missed by 0.21 eV on average and by at most 0.74, nearly always binding too strongly. Other functionals' values weren't checked against measurements. Levels in wide-gap oxides and nitrides are probably less sure, since they move with the share of exact exchange. The large cell moved about 95% of r²SCAN's levels and bindings by 0.09 eV or less, though it tends to move a layered host's further. Searching 61 defects again, with three times the random moves, found a lower state in HSE06 for 5 of them, by 0.2 to 0.5 eV, and at 7 of 183 stable charges.", "definitions": "Each charge has the lowest sites, shape and spin that were found for it, so a level may join states on unlike sites. Levels are thermodynamic. Stable charges, structures and unlabelled values are HSE06's. A level at or just beyond an edge is of a localised state, and may lie inside the real gap, above all where HSE06's is too narrow. Another functional's values are for the same charges, from its own valence band, and may lie outside its own gap. They're left out where no such state was obtained in it, or its lowest isn't counted. A state isn't counted if a carrier has over 30% of its weight spread on the far half of the atoms, so shallow, hydrogen-like levels are missing, and such a donor or acceptor shows as charged across the gap. Nor is one in which the host breaks down at an extreme charge, by joining its anions with more holes than the parts bring or by further atoms leaving their sites, though most that have a milder charge's shape do count, as do most pairs with v_O at +2. Such states weren't searched in full. A state's energy is its cell's less the perfect cell's, with its electrons exchanged at the valence band's top and no reservoir for its atoms. Its nearest atoms are in Å from its middle. An atom's moment is the spin in its share of the cell, which can be a neighbour's dangling bond's. A small v is a vacancy.", "notes_with_values_in_HSE06_unless_they_name_another_method": [], "band_gap_eV": {"HSE06": 3.14, "r2SCAN": 2.6}, "stable_charges_in_HSE06": [1], "charge_transition_levels": [], "states": [{"method": "HSE06, with r²SCAN's change to the finer mesh in its energy", "charge": 1, "stable_for_fermi_levels_eV": [0.0, 3.14], "net_spin_μB": 0, "structure": "One As lies on a 4-fold site of Si, with 4 C at 1.92 Å.", "energy_eV": {"HSE06": -4220.249}, "of_which_Kumagai_Oba_correction_eV": 0.237, "nearest_atoms": ["As 0.00 0.00 0.00", "C 1.56 -0.90 -0.64", "C 0.00 1.81 -0.64", "C -1.57 -0.90 -0.64", "C 0.00 0.00 1.92"]}], "search": {"charges_tried": [-1, 0, 1, 2, 3], "r2SCAN_relaxations_in_the_small_cell": 223, "r2SCAN_relaxations_in_the_main_cell": 8, "HSE06_relaxations": 2}, "host_crystal": {"lattice": "relaxed in r²SCAN", "primitive_cell_Å": ["3.0775 0.0000 0.0000", "-1.5388 2.6652 0.0000", "0.0000 0.0000 10.0765"], "atoms_Å": ["Si 0.0000 0.0000 10.0762", "Si 0.0000 0.0000 5.0380", "Si 0.0000 1.7768 2.5194", "Si 1.5388 0.8884 7.5577", "C 0.0000 0.0000 1.8885", "C 0.0000 0.0000 6.9268", "C 0.0000 1.7768 4.4143", "C 1.5388 0.8884 9.4526"], "static_permittivity_in_r2SCAN_xx_yy_zz": [9.7, 9.7, 10.4], "supercells": {"small": {"atoms": 96, "nearest_image_Å": 10.7}, "main": {"atoms": 160, "nearest_image_Å": 12.3, "matrix": [[0, 4, 0], [2, -1, -1], [-5, -2, 0]], "k_point": [0.188, 0.145, 0.25]}, "large": {"atoms": 320, "nearest_image_Å": 15.9}}}, "run_times": ["search of many r²SCAN relaxations, four at a time, in the small cell, 5 runs (96 atoms): 257 to 728 s each on 16 vCPUs (AMD EPYC).", "r²SCAN relaxation, in the main cell, 9 runs: 28 to 58 s each on 8 vCPUs (AMD EPYC).", "HSE06 band edges, in the primitive cell (8 atoms): 8 s on 32 vCPUs (AMD EPYC).", "r²SCAN band edges, in the primitive cell, 2 runs (8 atoms): 6 to 10 s each on 32 vCPUs (AMD EPYC).", "HSE06 relaxation, in the main cell, 3 runs: 5 s each on one H100.", "r²SCAN single point, in the main cell on 2×2×2 k-points, 5 runs: 31 to 45 s each on 16 vCPUs (AMD EPYC).", "r²SCAN single point, in the main cell, 2 runs: 29 s each on 8 vCPUs (AMD EPYC).", "r²SCAN relaxation, in the large cell: 31 s on 32 vCPUs (AMD EPYC).", "r²SCAN relaxation, in the large cell: 4 s on one H100."]}